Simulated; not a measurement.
{"formula": "BaAg5", "space_group": "F-43m", "property": "plasma frequency and Fermi velocity", "method": {"name": "r²SCAN", "program": "The DFT code and BoltzTraP2 26.3.1", "known_error": "In our tests on 28 metals, its plasma frequencies missed the measured ones by 13% in the median and were mostly too high, most of all in the magnets Fe and FeSn, at 1.7 and 2.6 times the measured."}, "notes": ["BoltzTraP2 interpolated the bands from 2456 irreducible k-points. The sums over the Fermi surface are at 300 K, without spin–orbit coupling. The plasma frequency is Drude's, unscreened. All electrons are taken to have one mean free path λ, which isn't calculated. Correlations that make electrons heavier are left out."], "caution": "The crystal's structure or ground state is in some doubt; see the notes after the results.", "values": {"plasma_frequency_eV": 3.91, "rms_fermi_velocity_1e5_m_per_s": 4.44, "resistivity_times_mean_free_path_1e-16_ohm_m2": 18.2}, "structure": {"cell": {"a": 8.072}, "sites": [["Ba", "4a", 0, 0, 0], ["Ag", "4c", 0.25, 0.25, 0.25], ["Ag", "16e", 0.6238, 0.6238, 0.6238]], "relaxed_in": "r²SCAN", "starting_structure": "a calculated one from the Alexandria database"}, "ground_state": {"method": "r²SCAN", "program": "dft", "energy_above_hull_meV_per_atom": 64, "magnetic_order": "none"}, "notes_on_the_results": {"notes": ["On their own k-mesh, these sums have 0.65 states per eV and atom at the Fermi level.", "The remaining notes are on the crystal's structure and ground state.", "The crystal lies 64 meV per atom above another structure of this formula, a measured one (COD 1509908) in space group P6/mmm."]}, "run_times": {"this_property": ["r²SCAN single point with band energies, 3 runs (6 atoms, 7×7×7 k-mesh): from 19 s (bands at 29 k-points) to 34 s (bands at 145 k-points) on 4 vCPUs (Intel Xeon), summing to 82 s.", "r²SCAN single point with band energies, 9 runs (6 atoms, 7×7×7 k-mesh): from 10 s (bands at 320 k-points) to 43 s (bands at 1,228 k-points) on 16 vCPUs, summing to 3.9 min.", "BoltzTraP2, band interpolation and Boltzmann transport, 6 runs (6 atoms, 4 bands): from 8 s (72 irreducible k-points) to 83 s (2,456 irreducible k-points) on 4 vCPUs (AMD EPYC), summing to 2.3 min.", "Together these used 76 vCPU-minutes."]}}